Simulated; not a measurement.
{"formula": "BaTe2F10", "space_group": "C2/c", "property": "point defect", "of": {"defect": "Ba vacancy"}, "method": {"name": "r²SCAN+rVV10 supercell at one k-point, searched from several starting structures in PBEsol, corrected for its size, and set against HSE06's band edges", "program": "VASP 6.6.1, with our DFT code for the band edges and the permittivity, and pydefect 0.10.1 for the correction"}, "notes": ["Charges from +2 to −2 were calculated, in a supercell of 78 atoms whose images lie 10.0 Å apart. There, at one mean-value k-point, away from Γ, VASP relaxed 39 defect structures with PBEsol, and then, with r²SCAN+rVV10, the best at each charge that the defect held. A relaxation stops, often at its first step in the second functional, once it is predicted to gain under 4 meV more in the first or 8 meV in the second, and that gain is counted. One that runs out of steps may have up to 50 meV left. The size correction (after Kumagai and Oba) uses a static permittivity of 6.4 to 10.0 by axis.", "The remaining notes are on the crystal's structure and ground state.", "The gap of a halide in r²SCAN+rVV10 is typically 25 to 35% too narrow, by our tests."], "caution": "Some of these results are doubtful; see the notes after them.", "structure": {"cell": {"a": 17.112, "b": 4.816, "c": 9.992, "beta": 111.54}, "sites": [["Ba", "4e", 0, 0.04, 0.25], ["Te", "8f", 0.1606, 0.452, 0.5642], ["F", "8f", 0.061, 0.2538, 0.555], ["F", "8f", 0.0737, 0.4389, 0.8695], ["F", "8f", 0.1094, 0.2747, 0.1522], ["F", "8f", 0.1676, 0.0968, 0.4625], ["F", "8f", 0.2024, 0.2612, 0.7485]], "relaxed_in": "r²SCAN+rVV10", "starting_structure": "a calculated one from the Materials Project"}, "values": {"stable_charges": null, "transition_levels": null, "formation_energy_with_fermi_level_at_valence_band_top_eV": null, "formation_energy_with_fermi_level_in_mid_gap_eV": null}, "ground_state": {"method": "r²SCAN+rVV10", "program": "our DFT code", "energy_above_hull_meV_per_atom": 0, "magnetic_order": "none"}, "notes_on_the_results": {"notes": ["The band edges are HSE06's, by our DFT code, 6.6 eV apart. Aligned by the mean electrostatic potential, HSE06's valence-band top lies 0.64 eV below r²SCAN+rVV10's, and its conduction-band bottom 0.41 eV above r²SCAN+rVV10's, whose gap is 5.51 eV with the supercell's settings. These values leave out spin–orbit coupling, which narrows the ground state's gap by 0.10 eV. Unless it is said below, a deep level stays put while those edges move, so its depth changes by that edge's shift.", "The defect's levels aren't settled, since at a charge of −1 a run didn't finish or didn't settle, and at a charge of +2, +1 and 0 the whole cell rearranged.", "The study goes on without counting those runs of the defect, so none of the numbers below is settled. That leaves no calculated state at a charge of +2 and +1, though one there may be stable. It may lie far lower, so any formation energy below may be far too high, and any charge beyond those that were calculated is a guess. As the Fermi level rises through the gap, the defect's charge goes from 0 to −1, then −2. (0/−1) isn't settled: at a charge of 0, a state that holds its hole may be missing. (−1/−2) lies 2.35 eV above the valence-band top and 4.20 eV below the conduction-band bottom: its hole traps itself on and around one Te (one with 5 F neighbours). That comes from the closed shell's own orbital, counted from the band edge, which avoids the self-interaction that spreads such a carrier. This level moves with that edge, so HSE06's shift is no part of its depth. In our tests a carrier that spreads this far over its neighbours came out 0.2 to 0.3 eV too deep in a cell of the usual size. It isn't known whether the defect can turn positive.", "At a charge of −2, its 12 nearest F (at first 2.66 to 3.02 Å away) move by up to 0.3 Å outwards. At a charge of −1 the defect has the trapped hole. 36% of its orbital is on one Te, with 56% in all on five F nearby. The Te's 5 bonds to F, of 1.89 to 1.99 Å, shorten by between 0.04 and 0.09 Å. Another bond of 1.96 Å, between one F and one Te, lengthens by 0.18 Å.", "Formation energy, not settled: −0.30 eV with the Fermi level in mid-gap (3.65 eV or less at the valence-band top and −6.86 eV at the conduction-band bottom), under the conditions of growth that favour the defect most, with a chemical potential, counted from the element at 0 K, of −9.45 eV for Ba, in equilibrium with solid TeF₄ from the Materials Project and solid TeF₆ from the Materials Project. Under the conditions that favour it least, it costs 2.62 eV more. Where the energy is below zero, the defect would form until it had moved the Fermi level.", "At a charge of −1 the defect can capture an electron from the conduction-band bottom, which frees 4.20 eV. Its luminescence isn't settled, since its levels aren't, so these numbers are only for information. The atoms then move, by 5.0 amu^½ Å in mass-weighted distance, and give 1.61 eV to phonons, so the emission peaks at 2.59 eV. Of that relaxation, 0.38 eV is the correction for the cell's size, mostly for the ions' polarisation beyond it. The motion and its forces are only those within the cell. By the forces that set off that motion, the phonons' mean energy is 62 meV, and so the Huang–Rhys factor is 26. That makes the band 0.74 eV wide at half its height in the cold, and 0.81 eV at 300 K. The two states' parabolas cross 1.0 eV up, which is the classical barrier to capture without light. Any error in HSE06's gap passes into these energies.", "At a charge of +2, +1 and 0 at least one starting structure didn't settle, or rearranged the whole cell, and is left out. At a charge of 0 or above, the vacancy's holes can bond the anions around it in many ways. So further starting structures brought those anions together, or moved one towards the empty site. The most promising new structures, if any, were also relaxed in r²SCAN+rVV10, and count where it finds them clearly lower. A still lower one isn't ruled out.", "These further numbers aren't settled. States at a charge of +2, +1 and 0 aren't counted, since the whole cell rearranged. If they are counted, then by r²SCAN+rVV10's own states, at +2, +1, 0 and −2, without the trapped one, (+2/0) lies 1.43 eV above the valence-band top, (0/−2) lies 2.14 eV above the valence-band top and the uncounted state at a charge of +1 misses being stable by 0.65 eV."], "on_the_method": {"known_error": "This sort of defect wasn't checked systematically, but donors' levels deeper than 0.1 eV were 0.4 eV from measured ones on average, and anion vacancies' 0.6 eV; formation energies were 0.5 eV off for Schottky and Frenkel pairs, nearly all in halides, and a like calculation of neutral oxygen vacancies was 0.8 eV off."}}, "run_times": {"this_property": ["Our DFT code, r²SCAN single point (26 atoms, 30 k-points): 13 s on 4 vCPUs (AMD EPYC).", "Our DFT code, r²SCAN single point (26 atoms, 108 k-points): 18 s on 16 vCPUs (AMD EPYC).", "Our DFT code, r²SCAN single point with band energies, 3 runs (26 atoms, 30 k-points): from 12 s (bands at 33 k-points) to 14 s (bands at 67 k-points) on 16 vCPUs (AMD EPYC), summing to 39 s.", "Our DFT code, HSE06 single point with band energies (26 atoms, 16 k-points, bands at 4 k-points): 2.2 min on 16 vCPUs (AMD EPYC).", "Our DFT code, r²SCAN single point with band energies (26 atoms, 60 k-points, bands at 4 k-points): 23 s on 4 vCPUs (Intel Xeon 6975P-C).", "Our DFT code, r²SCAN DFPT Γ-point phonons, permittivity and Born charges with their ground state (26 atoms, 30 k-points, further k-points of its own for the field's response): 77 s on 16 vCPUs (AMD EPYC).", "pydefect, finite-size charge corrections, 24 runs: 2 to 7 s each on 4 vCPUs, summing to 80 s.", "Its runs, timed or not, include those on the perfect crystal, and any on an element, but not those behind its hull of competing phases."]}}